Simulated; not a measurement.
{"series": "the passivants of one O vacancy (at O229, a vacancy of O) in a stack of amorphous Al₂O₃ on β-Ga₂O₃(-201), by the passivant", "what_changes": "the passivant", "about": "These values are gathered from the members' own records, and the series may have further members that aren't given here. A pair of members is compared in the methods that have both. The methods disagree on it if two put it in opposite orders, each by more than any stated margin, and it's otherwise too close to tell if one is within that margin. Signs are counted likewise. A percentage is null where the mean size is within the margin. Agreement between methods doesn't show that they're right.", "quantities": [{"quantity": "the binding energy against the free atoms or radicals, in eV, with the Fermi level at mid-gap in β-Ga₂O₃", "methods_and_checks": ["Plane-wave PAW DFT, with waves that fade out about a cutoff of 510 eV and end at 561, the one k-point (¼, ¼, ¼) and 0.01 eV of Gaussian smearing. The meta-GGA r²SCAN and the screened hybrid HSE06 each relaxed all the atoms, at a fixed lattice. The learned potential PET-MAD proposed the forms. Each defect is in its lowest held charge, and a group such as OH is whole unless a note says otherwise. A layer's band edges are calculated apart, in the same functional on a k-mesh, and lined up by the potential at its inner atoms. They are the bulk material's, and lack a thin layer's confinement, though a monolayer's are those of the lone sheet. A crystal's have r²SCAN's shift from spin–orbit coupling, which nothing else has, and a glass's lie in the tails of its bands. Against 10 measured activation energies of H₂'s reaction with dangling bonds and of the H's loss, with zero-point terms, HSE06 was 0.35 eV off on average (16% of their size). That missed our marks, but beat predicting no change between like cases. The others' mean misses were: HISS 0.36 eV (17%), r²SCAN 0.39 eV (18%). At the Si and Ge of a channel, its barriers counted from H₂ in the gas were on average 0.33 eV too low (21%), and its energies to free an H atom 0.48 eV too high (18%). Some of the measured barriers count from H₂ dissolved in the oxide, which could move that first error by 0.1 eV (6%) either way. Those are all in Si, SiGe, SiC or SiO₂, and no other material's, passivant's or step's energy was checked. r²SCAN's anharmonic X–H stretches were on average 2.6% from 12 measured ones, some of them on free surfaces. That failed our check, as it did no better between like cases than predicting no change. Against 10 measured levels of dangling bonds at Si and SiC under SiO₂, HSE06 was 0.58 eV off on average (28% of the gap). That failed our check, as it did no better between like cases than predicting no change. On Si its +1/0 levels were on average 0.31 eV too low (28%), and its 0/−1 levels 0.13 eV too high (12%). On SiC those of a C adatom over a second-layer C, which may not be the measured centre, were 2.01 eV too high (62%). Against 46 measured levels of main-group defects in bulk crystals, placed in the middle of such stacks' channels, HSE06 gave a value for 43, and was 0.13 eV off on average (7% of the gap). That missed our marks, but beat predicting no change between like cases. Against 24 measured levels of transition metals placed likewise, HSE06 was 0.18 eV off on average (13% of the gap). That passed our check. Against 9 measured levels in insulators, which are less surely assigned, HSE06 gave a value for 7, and was 0.54 eV off on average (8% of the insulator's calculated gap), mostly too low. That missed our marks, but beat predicting no change between like cases. Against 36 measured valence offsets at insulators, HSE06 was 0.73 eV off on average (36% of their size), mostly too low. That missed our marks, but beat predicting no change between like cases. HSE06's isotropic hyperfine couplings were a median of 22% from 9 measured ones. That missed our marks, but beat predicting no change between like cases. For amorphous Al₂O₃ on β-Ga₂O₃(-201), the HSE06 barrier for holes from β-Ga₂O₃ into amorphous Al₂O₃, as a mean over its interfaces, is 0.77 eV (14% of the latter layer's calculated gap) under the median of 3 laboratories' measurements, which span 0.8 eV. On amorphous Al₂O₃ on β-Ga₂O₃(-201): The Al₂O₃ has partly ordered, following the crystal, with its O in five planes, so it is no true glass, though its band edges are taken as the glass's."], "members": [{"member": "F", "note": "At mid-gap HSE06 has the charge +2 when bare, and +1 with the passivant.", "HSE06": 4.45, "HISS": 4.48, "r²SCAN": 5.07}, {"member": "H", "note": "At mid-gap HSE06 has the charge +2 when bare, and +3 with the passivant. In HSE06's charge +3 the passivant has left the vacancy's neighbours, and bonds only to O135. That charge's energies and levels are those of the open vacancy with the passivant beside it.", "HSE06": 2.79, "HISS": 2.89, "r²SCAN": 2.47}], "agreement": {"margin": 0.05, "all methods": {"on_each_member's_sign": {"agree": 2, "disagree": 0}, "on_each_pair's_order": {"agree": 1, "disagree": 0}}, "HISS against HSE06": {"on_each_member's_sign": {"agree": 2, "disagree": 0}, "on_each_pair's_order": {"agree": 1, "disagree": 0}, "mean_difference": 0.065, "mean_absolute_difference_as_percent_of_the_mean_size": 1.8, "mean_absolute_difference_in_changes_between_members_as_percent_of_their_mean_size": 4.2}, "r²SCAN against HSE06": {"on_each_member's_sign": {"agree": 2, "disagree": 0}, "on_each_pair's_order": {"agree": 1, "disagree": 0}, "mean_difference": 0.15, "mean_absolute_difference_as_percent_of_the_mean_size": 13.0, "mean_absolute_difference_in_changes_between_members_as_percent_of_their_mean_size": 56.6}}}, {"quantity": "the energy that passivation takes up, in eV, with atoms exchanged with their elements and the Fermi level at mid-gap in β-Ga₂O₃", "methods_and_checks": ["Plane-wave PAW DFT, with waves that fade out about a cutoff of 510 eV and end at 561, the one k-point (¼, ¼, ¼) and 0.01 eV of Gaussian smearing. The meta-GGA r²SCAN and the screened hybrid HSE06 each relaxed all the atoms, at a fixed lattice. The learned potential PET-MAD proposed the forms. Each defect is in its lowest held charge, and a group such as OH is whole unless a note says otherwise. A layer's band edges are calculated apart, in the same functional on a k-mesh, and lined up by the potential at its inner atoms. They are the bulk material's, and lack a thin layer's confinement, though a monolayer's are those of the lone sheet. A crystal's have r²SCAN's shift from spin–orbit coupling, which nothing else has, and a glass's lie in the tails of its bands. Against 10 measured activation energies of H₂'s reaction with dangling bonds and of the H's loss, with zero-point terms, HSE06 was 0.35 eV off on average (16% of their size). That missed our marks, but beat predicting no change between like cases. The others' mean misses were: HISS 0.36 eV (17%), r²SCAN 0.39 eV (18%). At the Si and Ge of a channel, its barriers counted from H₂ in the gas were on average 0.33 eV too low (21%), and its energies to free an H atom 0.48 eV too high (18%). Some of the measured barriers count from H₂ dissolved in the oxide, which could move that first error by 0.1 eV (6%) either way. Those are all in Si, SiGe, SiC or SiO₂, and no other material's, passivant's or step's energy was checked. r²SCAN's anharmonic X–H stretches were on average 2.6% from 12 measured ones, some of them on free surfaces. That failed our check, as it did no better between like cases than predicting no change. Against 10 measured levels of dangling bonds at Si and SiC under SiO₂, HSE06 was 0.58 eV off on average (28% of the gap). That failed our check, as it did no better between like cases than predicting no change. On Si its +1/0 levels were on average 0.31 eV too low (28%), and its 0/−1 levels 0.13 eV too high (12%). On SiC those of a C adatom over a second-layer C, which may not be the measured centre, were 2.01 eV too high (62%). Against 46 measured levels of main-group defects in bulk crystals, placed in the middle of such stacks' channels, HSE06 gave a value for 43, and was 0.13 eV off on average (7% of the gap). That missed our marks, but beat predicting no change between like cases. Against 24 measured levels of transition metals placed likewise, HSE06 was 0.18 eV off on average (13% of the gap). That passed our check. Against 9 measured levels in insulators, which are less surely assigned, HSE06 gave a value for 7, and was 0.54 eV off on average (8% of the insulator's calculated gap), mostly too low. That missed our marks, but beat predicting no change between like cases. Against 36 measured valence offsets at insulators, HSE06 was 0.73 eV off on average (36% of their size), mostly too low. That missed our marks, but beat predicting no change between like cases. HSE06's isotropic hyperfine couplings were a median of 22% from 9 measured ones. That missed our marks, but beat predicting no change between like cases. For amorphous Al₂O₃ on β-Ga₂O₃(-201), the HSE06 barrier for holes from β-Ga₂O₃ into amorphous Al₂O₃, as a mean over its interfaces, is 0.77 eV (14% of the latter layer's calculated gap) under the median of 3 laboratories' measurements, which span 0.8 eV. On amorphous Al₂O₃ on β-Ga₂O₃(-201): The Al₂O₃ has partly ordered, following the crystal, with its O in five planes, so it is no true glass, though its band edges are taken as the glass's."], "members": [{"member": "F", "note": "At mid-gap HSE06 has the charge +2 when bare, and +1 with the passivant.", "HSE06": -3.67, "HISS": -3.83, "r²SCAN": -4.21}, {"member": "H", "note": "At mid-gap HSE06 has the charge +2 when bare, and +3 with the passivant. In HSE06's charge +3 the passivant has left the vacancy's neighbours, and bonds only to O135. That charge's energies and levels are those of the open vacancy with the passivant beside it.", "HSE06": -0.52, "HISS": -0.63, "r²SCAN": -0.14}], "agreement": {"margin": 0.05, "all methods": {"on_each_member's_sign": {"agree": 2, "disagree": 0}, "on_each_pair's_order": {"agree": 1, "disagree": 0}}, "HISS against HSE06": {"on_each_member's_sign": {"agree": 2, "disagree": 0}, "on_each_pair's_order": {"agree": 1, "disagree": 0}, "mean_difference": -0.135, "mean_absolute_difference_as_percent_of_the_mean_size": 6.4, "mean_absolute_difference_in_changes_between_members_as_percent_of_their_mean_size": 1.6}, "r²SCAN against HSE06": {"on_each_member's_sign": {"agree": 2, "disagree": 0}, "on_each_pair's_order": {"agree": 1, "disagree": 0}, "mean_difference": -0.08, "mean_absolute_difference_as_percent_of_the_mean_size": 22.0, "mean_absolute_difference_in_changes_between_members_as_percent_of_their_mean_size": 29.2}}}]}